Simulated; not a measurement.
{"formula": "SrRu4Ge6", "space_group": "I-42m", "property": "Mössbauer parameters", "of": {"nucleus": "99Ru"}, "method": {"name": "r²SCAN", "program": "dft", "known_error": "In our tests its isomer shifts missed 11 measured ones by 0.06 mm/s on average, of a range of 1.9."}, "notes": ["The parameters are for atoms at rest. Velocities are for the γ ray of 89.4 keV. The coupling is eQVzz, for the excited level's tabulated quadrupole moment Q of +231 mb (Stone, IAEA, INDC(NDS)-0833, 2021).", "The isomer shift is against Ru metal, from the density at the nucleus by a straight line that is fitted to the measured shifts of 11 sites. Four of those are complex ions, which we calculated in salts of our own choice. We haven't compared this nucleus's calculated couplings with measured ones."], "structure": {"cell": {"a": 6.565, "c": 9.111}, "sites": [["Sr", "2a", 0, 0, 0], ["Ru", "8i", 0.1656, 0.1656, 0.4101], ["Ge", "4c", 0, 0.5, 0], ["Ge", "8i", 0.1834, 0.1834, 0.6992]], "relaxed_in": "r²SCAN", "starting_structure": "a calculated one from the Open Quantum Materials Database"}, "values": {"sites": {"Ru": {"isomer_shift_mm_per_s": -0.36, "quadrupole_coupling_mm_per_s": 0.45, "Vzz_1e21_V_per_m2": 5.84, "asymmetry": 0.5, "Vzz_axis": "at 89° to its shortest bond (to Ge)"}}}, "ground_state": {"method": "r²SCAN", "program": "dft", "energy_above_hull_meV_per_atom": 106, "magnetic_order": "none"}, "notes_on_the_results": {"notes": ["By Löwdin's projections, Ru's d orbitals hold 7.47 electrons, and dxy + dx²−y² − (dxz + dyz)/2 − dz² is −0.07, with z along the axis of Vzz. These counts move charge from anions to cations, so they compare only between sites with like neighbours, and to about 0.03 electron. A positive imbalance makes Vzz more positive, but uneven p orbitals, which aren't counted, often outweigh it."]}, "run_times": {"this_property": ["r²SCAN single point with electric field gradients (11 atoms, 10×10×10 k-mesh): 24 s on 16 vCPUs (Intel Xeon).", "r²SCAN single point with electric field gradients (11 atoms, 8×8×8 k-mesh): 69 s on 4 vCPUs (Intel Xeon).", "r²SCAN single point (11 atoms, 8×8×8 k-mesh): 1.7 min on 4 vCPUs (Intel Xeon).", "Together these used 18 vCPU-minutes."]}}